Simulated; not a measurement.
{"formula": "Mn3Al2Si3O12", "space_group": "Ia-3d", "property": "relaxed structure and ground state", "method": {"name": "SCAN", "program": "VASP 6.6.1", "in_general": "The crystal is relaxed with density functional theory in VASP, a plane-wave PAW code, using SCAN, a meta-GGA functional, with spin. DFT starts from a learned potential's guess (PET-MAD or PET-OMat) where that lies near the starting structure, and from the starting structure too where the guess goes far. A few collinear magnetic orders are tried wherever a moment survives, and the relaxation keeps the starting symmetry unless such an order lowers it. All this is at 0 K, for perfectly ordered crystals, without zero-point energy, spin–orbit coupling, a Hubbard U or long-range dispersion forces. VASP gives the energies, forces and stresses, and our own optimiser moves the atoms and the cell, with the stress corrected for the finite cutoff."}, "structure": {"cell": {"a": 11.587}, "sites": [["Mn", "24c", 0.125, 0, 0.25], ["Al", "16a", 0, 0, 0], ["Si", "24d", 0.375, 0, 0.25], ["O", "96h", 0.0349, 0.0477, 0.6522]], "relaxed_in": "SCAN", "starting_structure": "a measured one from the Crystallography Open Database", "before_relaxation": {"space_group": "Ia-3d", "cell": {"a": 11.615}, "sites": [["Mn", "24c", 0.125, 0, 0.25], ["Al", "16a", 0, 0, 0], ["Si", "24d", 0.375, 0, 0.25], ["O", "96h", 0.0348, 0.0479, 0.6523]]}}, "values": {"volume_Å3_per_atom": 9.72, "density_g_per_cm3": 4.23, "formation_energy_eV_per_atom": -2.8, "band_gap_eV": 3.57, "least_direct_gap_eV": 3.6, "magnetic_order": "antiferromagnetic", "net_spin_moment_μB_per_formula_unit": 0.0, "largest_atomic_spin_moment_μB": 4.32}, "measured": ["Measured at 298 K: a = 11.615 Å (Rodehorst et al., American Mineralogist 87, 542, 2002; COD 9002692). The relaxed volume is 0.7% smaller. In the measured cell, the relaxed fractional coordinates put every atom within 0.01 Å of its measured place."], "notes_on_the_results": {"notes": ["Relaxed Mn₃Al₂Si₃O₁₂: space group Ia-3d, 80 atoms in the primitive cell, 9.72 Å³ per atom, 4.23 g/cm³", "Neighbours: Mn has 8 O (4 at 2.24 and 4 at 2.40 Å). Al has 6 O at 1.89 Å [AlO₆ octahedron]. Si has 4 O at 1.64 Å [SiO₄ tetrahedron, angles 101 to 114°]. O has 1 Si at 1.64 Å, 1 Al at 1.89 Å (Si–O–Al 133°) and 2 Mn at 2.24 and 2.40 Å. The shortest Mn–Si distance is 2.90 Å, Mn–Al 3.24 Å, Al–Si 3.24 Å, Mn–Mn 3.55 Å and Si–Si 3.55 Å.", "Formation energy: −2.800 eV per atom, from antiferromagnetic δ-Mn (space group Im-3m, not its usual form), fcc Al (space group Fm-3m), Si (space group Fd-3m) and O₂ molecules.", "Magnetism: antiferromagnetic, with no net moment. Spins are opposed in 2/3 of the Mn–Mn pairs at 3.55 Å. The moments within atomic spheres, whose radii are about 0.4 of each atom's shortest bond and so grow with it, are Mn ±4.32; O ±0.04 and 0.00 μB. A doubled cell would be over our limit of 80 atoms, so spins that are one cell apart were parallel in every start.", "This is the lowest state found from six collinear starts. On the structure relaxed from parallel spins, rougher runs with fewer k-points give the states these energies in meV per Mn, by the share of Mn–Mn pairs that are opposed: this order (2/3 at 3.55 Å, 1/3 at 5.42 Å and all at 5.79 Å), −6.5; half at 3.55 Å, half at 5.42 Å and none at 5.79 Å, −5.6; 2/3 at 3.55 Å, 2/3 at 5.42 Å and none at 5.79 Å, −4.9; half at 3.55 Å, half at 5.42 Å and all at 5.79 Å, −3.6; parallel, 0. With the full k-points, and relaxed only where that promised a gain, this state lies 6.5 meV per Mn below parallel spins. Relaxing this order promised next to no gain, so its structure is the one to which the parallel start relaxed. The list leaves out further states, from −2.1 up.", "Band gap (SCAN): 3.57 eV, indirect, from N to Γ. The least direct gap is 3.60 eV, at a point near k = (0.75, 0.25, 0). Here k is in the reciprocal axes of the conventional cell."]}, "run_times": {"this_calculation": ["The learned potential PET-OMat, first guess at the structure, which DFT may not use (80 atoms): 19 s on 4 vCPUs (Intel Xeon).", "VASP, SCAN single point, 10 runs (80 atoms, spin-polarised): from 16 min (2×2×2 k-mesh, light settings) to 61 min (3×3×3 k-mesh) on 16 vCPUs, summing to 4.8 h.", "The learned potential PET-OMat, finite-difference Hessian to precondition DFT's relaxation (80 atoms): 13 s on 4 vCPUs (AMD EPYC).", "VASP, SCAN relaxation (80 atoms, 2×2×2 k-mesh, spin-polarised, 3 steps): 70 min on 32 vCPUs (Intel Xeon).", "VASP, SCAN single point with band energies (80 atoms, 3×3×3 k-mesh, bands at 33 k-points, spin-polarised): 1.8 h on 32 vCPUs (AMD EPYC).", "Together these used 171 vCPU-hours."]}}